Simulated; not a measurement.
{"material": "V₃Pd on GaN(0001)", "family": "contacts to nitride semiconductors", "design": {"semiconductor": "GaN", "face": "(0001)", "contact": "V3Pd"}, "name": "V₃Pd on GaN(0001)", "semiconductor": "GaN", "semiconductor_face": "(0001)", "contact": "V3Pd", "contact_structure": "relaxed from COD 1523039", "contact_space_group": "Pm-3n", "spin": "none, so any magnetic order is left out", "terminating_element": null, "segregated_element": null, "method": "Periodic cells of alternating semiconductor and contact, each with two interfaces and its own orientation of the contact, which takes the strain. The learned potential PET-MAD chose each cell's endings and arrangement. Our DFT code then relaxed all but the semiconductor's middle in r²SCAN (PAW, 480 eV). A barrier joins r²SCAN's Fermi level to the bulk's HSE06 band edges through the electrostatic potential in that middle, with spin–orbit coupling in the valence edge. It is the named face's, and the interface energy is the mean of that face's and the opposite one's. The interface energy is against the bulk semiconductor and the strained contact, whose strain energy is the learned potential's, at the chemical potentials given, which are in the middle of any range that is left free, and against the pure element for any added atoms. That with no reservoir has each cell at the potentials that favour it least, of those that the two crystals allow. A relaxation has settled once its forces are under 0.12 eV/Å and the next step promises under 0.03 eV, or once they are under 0.35 eV/Å and two steps have gained under 0.03 eV.", "check_against_measurements": {"summary": "This method failed its comparison with measurements on such contacts. Against published electron barriers of 13 contacts on GaN and AlN, it was 1.16 eV off (root mean square), though studies of n-type and p-type layers differ by more than that among themselves. Within one study, the difference between two contacts was 1.00 eV off, which is worse than the 0.42 eV of predicting none. AlGaN₂, BN, most compounds and interface energies are unchecked. That comparison came before the search was made to favour stoichiometric faces, and a rerun of most of its cases was still worse than predicting none. The calculated gaps of GaN and AlN are 3.15 and 5.61 eV, against a measured 3.43 (Liu et al., MRS Proceedings) and 6.02 (Physical Review B 82, 075208, 2010). So these values are this method's, and aren't known to be a real contact's.", "properties": {}}, "notes": ["with one cell, the barrier is that of the arrangement found, and another search could give a different one", "on this polar face the barrier is rough, as the potential's slope in the semiconductor's middle is followed in a straight line to the face", "every interface is clean and at 0 K; the search lets the outer 3 to 4 Å of each crystal mix, which for a reactive metal can take up most or all of the contact, as that may be only 11 Å thick", "the search is short and can miss the lowest arrangement, and the barriers have no image lowering or band bending", "the k-mesh is shifted to leave out the zone's centre, so states at a band's very edge aren't sampled; a negative barrier means that the Fermi level lies in the band, and its size is rough", "VASP supplied the band edges' small steps from the k-mesh to the true extrema, and the spin–orbit shift", "in choosing the cells, any more or less N than a stoichiometric face has was priced at whichever end of the semiconductor's range of chemical potentials favours it least", "the search could add or remove outer atoms, so the element that meets the contact needn't be the one that usually ends this face"], "caution": "Some of these results are doubtful; see the notes after them.", "electron_barrier_eV": 0.47, "hole_barrier_eV": 2.68, "hse06_band_gap_eV": 3.15, "interface_energy_J_per_m2": 0.46, "interface_energy_with_no_reservoir_J_per_m2": 1.14, "values_are": "means over the cells", "cells_without_a_result": 0, "barrier_standard_error_eV": 0.27, "barrier_standard_error_is": "from the 0.27 eV by which such a contact's cells usually scatter", "chemical_potentials_against_the_elements_eV": {"Ga": -0.65, "N": -0.65, "V": -0.09, "Pd": -0.28}, "cells": [{"contact_face": "(111)", "contact_strains_percent": [-5.7, -5.7], "area_angstrom2": 35.2, "formula": "Ga32N36Pd9V31", "electron_barrier_eV": 0.47, "hole_barrier_eV": 2.68, "interface_energy_J_per_m2": 0.46, "rough_electron_barrier_at_the_opposite_face_eV": 1.22, "k_mesh": [6, 6, 1], "largest_force_eV_per_angstrom": 0.064, "relaxation_settled": true, "thickest_mixed_layer_angstrom": 0.5, "contact_atoms": 40, "contact_atoms_over_3.6_angstrom_from_the_semiconductors": 20, "structure_from_the_learned_potential": {"lattice_angstrom": [[6.377, 0.0, 0.0], [-3.188, 5.523, 0.0], [-2.739, 2.124, 36.688]], "species": ["V", "V", "V", "Pd", "V", "V", "V", "Pd", "N", "V", "V", "V", "N", "N", "N", "N", "Ga", "Ga", "Ga", "Ga", "N", "N", "N", "N", "Ga", "Ga", "Ga", "Ga", "N", "N", "N", "N", "Ga", "Ga", "Ga", "Ga", "N", "N", "N", "N", "Ga", "Ga", "Ga", "Ga", "N", "N", "N", "N", "Ga", "Ga", "Ga", "Ga", "N", "N", "N", "N", "Ga", "Ga", "Ga", "Ga", "N", "N", "N", "N", "Ga", "Ga", "Ga", "Ga", "N", "N", "Ga", "Ga", "N", "Ga", "N", "Ga", "V", "N", "N", "V", "N", "V", "V", "Pd", "V", "V", "V", "Pd", "V", "V", "V", "Pd", "V", "V", "V", "Pd", "V", "V", "V", "Pd", "V", "V", "V", "Pd", "V", "V", "V", "Pd"], "cartesian_positions_angstrom": [[2.512, 4.238, -15.465], [-0.717, 1.348, -15.446], [1.573, 0.031, -15.43], [3.223, 1.898, -14.713], [0.914, 5.112, -14.087], [0.818, 2.31, -14.048], [-1.512, 3.725, -13.997], [0.071, 0.03, -13.031], [0.134, 3.774, -12.937], [4.725, 2.013, -12.512], [2.69, 0.354, -12.487], [2.179, 3.165, -12.479], [0.005, -0.004, -10.763], [4.792, 2.69, -10.687], [1.647, 2.811, -10.654], [3.136, 0.02, -10.642], [-1.637, 4.548, -10.083], [0.066, 1.823, -10.081], [1.586, 4.673, -10.051], [3.191, 1.844, -9.961], [-1.602, 4.585, -8.127], [0.02, 1.84, -8.126], [1.591, 4.621, -8.11], [3.191, 1.843, -8.055], [0.007, 0.003, -7.461], [-1.573, 2.757, -7.451], [-0.014, 5.511, -7.452], [1.591, 2.779, -7.451], [0.003, 0.001, -5.517], [4.789, 2.76, -5.511], [-0.004, 5.52, -5.511], [1.594, 2.766, -5.511], [1.595, 4.606, -4.863], [3.19, 1.842, -4.867], [-1.595, 4.6, -4.861], [0.004, 1.841, -4.861], [1.594, 4.602, -2.917], [3.188, 1.841, -2.917], [-1.594, 4.602, -2.917], [0.0, 1.841, -2.917], [0.0, 0.0, -2.277], [4.783, 2.761, -2.277], [0.0, 5.522, -2.277], [1.594, 2.761, -2.277], [0.0, 0.0, -0.32], [4.783, 2.761, -0.32], [0.0, 5.522, -0.32], [1.594, 2.761, -0.32], [1.594, 4.602, 0.32], [3.188, 1.841, 0.32], [-1.594, 4.602, 0.32], [0.0, 1.841, 0.32], [1.594, 4.602, 2.277], [3.188, 1.841, 2.277], [-1.594, 4.602, 2.277], [0.0, 1.841, 2.277], [0.0, 0.0, 2.917], [4.783, 2.761, 2.917], [0.0, 5.522, 2.917], [1.594, 2.761, 2.917], [0.002, -0.012, 4.867], [4.77, 2.761, 4.891], [-0.002, 5.528, 4.903], [1.597, 2.764, 4.883], [1.602, 4.605, 5.51], [3.178, 1.848, 5.519], [-1.6, 4.604, 5.501], [0.0, 1.828, 5.458], [-0.001, 1.803, 7.379], [1.616, 4.603, 7.47], [1.501, 2.757, 8.142], [4.852, 2.736, 8.048], [3.18, 1.849, 7.588], [0.016, 5.493, 8.073], [-1.588, 4.59, 7.497], [6.394, 0.027, 8.209], [3.063, 2.09, 10.186], [-1.366, 2.616, 10.09], [-0.023, 5.496, 10.169], [-1.952, 4.556, 10.589], [2.487, 4.011, 10.513], [0.527, 3.601, 10.491], [5.112, 0.355, 10.611], [0.825, 1.374, 11.748], [-1.425, 2.483, 12.144], [3.129, 0.594, 12.216], [2.691, 3.491, 12.379], [0.414, 3.881, 13.22], [5.384, 0.384, 13.695], [-2.012, 4.638, 13.695], [1.348, 1.634, 14.122], [3.735, 2.18, 14.512], [-0.308, 2.634, 15.39], [2.073, 4.035, 15.298], [-0.264, 5.346, 15.277], [0.481, 0.291, 16.1], [2.17, 2.158, 16.799], [-1.922, 3.484, 16.752], [4.451, 0.816, 16.778], [0.497, 3.999, 17.514], [2.894, 4.476, 18.3], [2.052, 0.307, 18.266], [-0.281, 1.659, 18.272], [3.692, 2.151, 19.012], [-1.047, 4.003, 19.721], [1.284, 5.322, 19.74], [1.253, 2.664, 19.734], [0.503, 0.314, 20.473]]}, "structure_relaxed_in_r2scan": {"lattice_angstrom": [[6.377, 0.0, 0.0], [-3.188, 5.523, 0.0], [-2.731, 2.128, 36.776]], "species": ["V", "V", "V", "Pd", "V", "V", "V", "Pd", "N", "V", "V", "V", "N", "N", "N", "N", "Ga", "Ga", "Ga", "Ga", "N", "N", "N", "N", "Ga", "Ga", "Ga", "Ga", "N", "N", "N", "N", "Ga", "Ga", "Ga", "Ga", "N", "N", "N", "N", "Ga", "Ga", "Ga", "Ga", "N", "N", "N", "N", "Ga", "Ga", "Ga", "Ga", "N", "N", "N", "N", "Ga", "Ga", "Ga", "Ga", "N", "N", "N", "N", "Ga", "Ga", "Ga", "Ga", "N", "N", "Ga", "Ga", "N", "Ga", "N", "Ga", "V", "N", "N", "V", "N", "V", "V", "Pd", "V", "V", "V", "Pd", "V", "V", "V", "Pd", "V", "V", "V", "Pd", "V", "V", "V", "Pd", "V", "V", "V", "Pd", "V", "V", "V", "Pd"], "cartesian_positions_angstrom": [[2.501, 4.277, -15.481], [-0.727, 1.365, -15.491], [1.532, 0.039, -15.499], [3.21, 1.892, -14.787], [0.91, 5.109, -14.105], [0.784, 2.304, -14.05], [-1.546, 3.762, -14.033], [0.037, 0.049, -13.01], [0.083, 3.78, -13.007], [4.67, 2.083, -12.521], [2.715, 0.392, -12.527], [2.232, 3.098, -12.492], [-0.002, -0.004, -10.717], [4.793, 2.701, -10.675], [1.639, 2.811, -10.664], [3.128, 0.017, -10.655], [-1.64, 4.557, -10.087], [0.061, 1.823, -10.094], [1.576, 4.672, -10.067], [3.186, 1.84, -9.994], [-1.599, 4.588, -8.111], [0.014, 1.84, -8.116], [1.588, 4.613, -8.102], [3.189, 1.84, -8.056], [0.003, 0.0, -7.474], [-1.58, 2.755, -7.464], [-0.012, 5.513, -7.461], [1.592, 2.773, -7.462], [-0.001, 0.001, -5.513], [4.785, 2.76, -5.505], [-0.006, 5.52, -5.504], [1.591, 2.766, -5.505], [1.592, 4.606, -4.874], [3.186, 1.842, -4.877], [-1.598, 4.601, -4.873], [0.0, 1.841, -4.872], [1.594, 4.602, -2.917], [3.188, 1.841, -2.917], [-1.594, 4.602, -2.917], [0.0, 1.841, -2.917], [0.0, 0.0, -2.277], [4.783, 2.761, -2.277], [0.0, 5.522, -2.277], [1.594, 2.761, -2.277], [0.0, 0.0, -0.32], [4.783, 2.761, -0.32], [0.0, 5.522, -0.32], [1.594, 2.761, -0.32], [1.594, 4.602, 0.32], [3.188, 1.841, 0.32], [-1.594, 4.602, 0.32], [0.0, 1.841, 0.32], [1.594, 4.602, 2.277], [3.188, 1.841, 2.277], [-1.594, 4.602, 2.277], [0.0, 1.841, 2.277], [0.0, 0.0, 2.917], [4.783, 2.761, 2.917], [0.0, 5.522, 2.917], [1.594, 2.761, 2.917], [0.002, -0.013, 4.858], [4.772, 2.76, 4.879], [-0.003, 5.53, 4.891], [1.6, 2.761, 4.872], [1.601, 4.602, 5.514], [3.181, 1.848, 5.533], [-1.601, 4.601, 5.513], [0.002, 1.827, 5.472], [0.006, 1.805, 7.383], [1.611, 4.601, 7.457], [1.508, 2.758, 8.167], [4.859, 2.737, 8.07], [3.189, 1.85, 7.557], [0.014, 5.497, 8.068], [-1.587, 4.588, 7.486], [6.393, 0.024, 8.213], [3.055, 2.067, 10.242], [-1.37, 2.645, 10.086], [-0.013, 5.51, 10.15], [-1.972, 4.591, 10.624], [2.491, 4.023, 10.559], [0.534, 3.645, 10.51], [5.147, 0.377, 10.595], [0.796, 1.392, 11.708], [-1.459, 2.513, 12.138], [3.166, 0.679, 12.203], [2.659, 3.545, 12.407], [0.382, 3.913, 13.231], [5.396, 0.438, 13.724], [-2.03, 4.662, 13.73], [1.346, 1.62, 14.086], [3.719, 2.212, 14.526], [-0.319, 2.674, 15.421], [2.044, 4.027, 15.278], [-0.278, 5.386, 15.32], [0.46, 0.302, 16.121], [2.139, 2.166, 16.838], [-1.95, 3.509, 16.805], [4.45, 0.835, 16.766], [0.495, 4.027, 17.525], [2.907, 4.503, 18.328], [2.051, 0.339, 18.272], [-0.295, 1.691, 18.317], [3.682, 2.17, 19.027], [-1.033, 4.023, 19.783], [1.265, 5.332, 19.771], [1.24, 2.686, 19.747], [0.511, 0.332, 20.519]]}}], "notes_on_the_results": {"notes": ["in cell 1 the two interfaces together hold much more N than the semiconductor's formula gives, as the search could add and remove atoms; a real contact with less N to draw on could have another barrier", "the search could add or remove atoms at the chemical potentials given, as if from a reservoir, and the interface energy includes what that gained; had the two crystals been their only source, with pure elements left over, the same cells would give 1.14 J/m², or less if those elements reacted in turn"]}, "run_times": ["structure search with the learned potential PET-MAD (108 atoms): 713 s on 16 vCPUs (AMD EPYC).", "r²SCAN relaxation in our DFT code (108 atoms): 147 s on 16 vCPUs (AMD EPYC).", "r²SCAN single point in our DFT code (108 atoms): 1,388 s on 16 vCPUs (AMD EPYC)."]}